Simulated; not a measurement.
{"formula": "Co2PdSe4", "space_group": "Fd-3m", "property": "orbital make-up of the electronic states", "method": {"name": "r²SCAN, with Löwdin's projections of the states", "program": "our DFT code", "known_error": "In our tests on 61 crystals, our DFT code and VASP agreed within 0.05 eV on a centre and 1 point on a share nine times in ten, but another choice of orbitals often changes a share by 10 to 60% of itself, and typically moves a centre by 0.1 eV, or by 0.3 for an early metal's d and 0.7 for a metal's p."}, "notes": ["Our DFT code projects the states on free atoms' orbitals, made orthogonal by Löwdin's method, and our own script averages over energy, so counts and shares are approximate.", "A shell's centre is the mean energy of the middle 80% of its filled states, over all its element's atoms, and its marks are the means around their 10% and 90% points. Its count includes its share of the bonds, so a formally empty shell has one too.", "Energies are from the Fermi level, and states are counted down to −12 eV, or −17 for Se 4p. A shell may have gaps between its marks, so its centre is a mean and needn't be a level. Weight in a distant band can pull a mark far out, and the centre too.", "Densities of states are of both spins, and are converged to about 5%, except beside narrow peaks and in dips. Those at the Fermi level are averaged over about 0.1 eV, so beside a steep edge they take in its tail.", "The rest of the states lies in shells that aren't named, such as most elements' outer s, or in no orbital, as between the atoms. Most metals' empty p shells aren't projected on, so their neighbours' counts and shares take in part of that weight.", "These states are calculated without spin–orbit coupling, which would split Se 4p."], "caution": "The crystal's structure or ground state is in some doubt; see the notes after the results.", "structure": {"origin_choice": 2, "cell": {"a": 10.06}, "sites": [["Co", "16c", 0, 0, 0], ["Pd", "8b", 0.375, 0.375, 0.375], ["Se", "32e", 0.2353, 0.2353, 0.2353]], "relaxed_in": "r²SCAN", "starting_structure": "a calculated one from the Alexandria database"}, "values": {"filled_shells": {"Co 3d": {"electrons_per_atom": 7.8, "centre_eV": -1.73, "lower_mark_eV": -4.0, "upper_mark_eV": -0.7}, "Pd 4d": {"electrons_per_atom": 9.1, "centre_eV": -2.88, "lower_mark_eV": -5.0, "upper_mark_eV": -1.1}, "Se 4p": {"electrons_per_atom": 4.4, "centre_eV": -3.97, "lower_mark_eV": -6.2, "upper_mark_eV": -1.2}}, "states_at_the_fermi_level_per_eV_per_atom": 0.45, "mean_states_per_eV_per_atom_in_ranges_from_the_fermi_level": {"−1.5 to 0 eV": 1.2, "−0.3 to 0 eV": 0.47, "0 to 0.3 eV": 0.49, "0 to 1.5 eV": 0.4}, "shares_at_the_fermi_level_percent": {"Se 4p": 46, "Co 3d": 32, "Pd 4d": 17, "the rest": 6}, "states_at_the_fermi_level_per_eV_per_atom_of_its_element": {"Co 3d": 0.5, "Pd 4d": 0.53, "Se 4p": 0.36}}, "ground_state": {"method": "r²SCAN", "program": "our DFT code", "energy_above_hull_meV_per_atom": 8, "magnetic_order": "none"}, "notes_on_the_results": {"notes": ["Within 1.5 eV of the Fermi level the density of states, per eV and atom and averaged over about 0.1 eV, is highest (3.10) at −1.25 eV. It stays above half of that from −1.38 to −1.07 eV. Within 1.5 eV of the Fermi level it is lowest (0.16) at +0.80 eV.", "The remaining notes are on the crystal's structure and ground state.", "Learned potentials relaxed some other structures of this formula and put them higher, and DFT didn't calculate them, so one may still be lower."]}, "run_times": {"this_property": ["Our DFT code, r²SCAN single point with density of states (14 atoms, 6×6×6 k-mesh, 12×12×12 k-mesh for the density of states): 20 s on 16 vCPUs (AMD EPYC)."]}}